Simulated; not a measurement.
{"formula": "Ba7PtAg4", "space_group": "Cm", "property": "plasma frequency and Fermi velocity", "method": {"name": "r²SCAN", "program": "The DFT code and BoltzTraP2 26.3.1", "known_error": "In our tests on 28 metals, its plasma frequencies missed the measured ones by 13% in the median and were mostly too high, most of all in the magnets Fe and FeSn, at 1.7 and 2.6 times the measured."}, "notes": ["BoltzTraP2 interpolated the bands from 2378 irreducible k-points. The sums over the Fermi surface are at 300 K, without spin–orbit coupling. The plasma frequency is Drude's, unscreened. All electrons are taken to have one mean free path λ, which isn't calculated. Correlations that make electrons heavier are left out."], "values": {"plasma_frequency_eV": 1.88, "rms_fermi_velocity_1e5_m_per_s": 2.92, "resistivity_times_mean_free_path_1e-16_ohm_m2": 43.4, "lowest_plasma_frequency_eV": 1.68, "highest_plasma_frequency_eV": 2.17, "resistivity_times_mean_free_path_along_best_axis_1e-16_ohm_m2": 33.1, "resistivity_times_mean_free_path_along_worst_axis_1e-16_ohm_m2": 55.1}, "structure": {"cell": {"a": 15.682, "b": 4.652, "c": 14.382, "beta": 106.09}, "sites": [["Ba", "2a", 0, 0, 0], ["Ba", "2a", 0.0661, 0, 0.5572], ["Ba", "2a", 0.2797, 0, 0.4057], ["Ba", "2a", 0.3774, 0, 0.7251], ["Ba", "2a", 0.5334, 0, 0.2635], ["Ba", "2a", 0.6892, 0, 0.8262], ["Ba", "2a", 0.7533, 0, 0.1364], ["Pt", "2a", 0.142, 0, 0.2006], ["Ag", "2a", 0.0335, 0, 0.778], ["Ag", "2a", 0.3329, 0, 0.9735], ["Ag", "2a", 0.7305, 0, 0.5812], ["Ag", "2a", 0.9118, 0, 0.347]], "relaxed_in": "r²SCAN", "starting_structure": "a calculated one from the Alexandria database"}, "ground_state": {"method": "r²SCAN", "program": "dft", "energy_above_hull_meV_per_atom": 70, "magnetic_order": "none"}, "notes_on_the_results": {"notes": ["The plasma frequency is 2.17 eV at 6° from the normal to the ab plane, 1.76 at 6° from a and 1.68 along b, with a root mean square of 1.88. On their own k-mesh, these sums have 0.67 states per eV and atom at the Fermi level.", "The resistivity times λ is 33.1 × 10⁻¹⁶ Ω m² at 4° from the normal to the ab plane, 48.2 at 4° from a and 55.1 along b, with a harmonic mean of 43.4."]}, "run_times": {"this_property": ["r²SCAN single point with band energies, 11 runs (12 atoms, 120 k-points): from 27 s (bands at 50 k-points) to 3.9 min (bands at 793 k-points) on 16 vCPUs, summing to 19 min.", "BoltzTraP2, band interpolation and Boltzmann transport, 5 runs (12 atoms, 7 bands): from 2 s (148 irreducible k-points) to 25 s (2,378 irreducible k-points) on 4 vCPUs (Intel Xeon), summing to 38 s.", "Together these used 5.2 vCPU-hours."]}}